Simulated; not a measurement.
{"formula": "CsSbClF3", "space_group": "I-42m", "property": "Bader charges", "method": {"name": "r²SCAN, with Bader's analysis of the density", "program": "our DFT code", "known_error": "In our tests on over 100 crystals, our DFT code's and VASP's mean charges of an element differed by 0.01 e in the median, and by about 0.3 e at most, in perchlorates, where our DFT code's match a calculation with all the electrons."}, "notes": ["A Bader charge is not an oxidation state: in a salt it's usually smaller, and in an alloy it also counts how the atoms share the space.", "Our own script averages the atoms' charges, and gives any maximum of the density on a bond between two like atoms of a non-metal or metalloid to those atoms.", "The values leave out spin–orbit coupling.", "The remaining notes are on the crystal's structure and ground state.", "The gap of a halide in r²SCAN is typically 25 to 35% too narrow, by our tests.", "With spin–orbit coupling a gap in r²SCAN is usually too narrow, so it needn't be nearer the real one than the gap without."], "values": {"mean_charges_e": {"Cs": 0.92, "Sb": 2.13, "Cl": -0.74, "F": -0.77}, "mean_basin_volumes_Å3": {"Cs": 36.9, "Sb": 20.0, "Cl": 33.2, "F": 16.9}}, "structure": {"cell": {"a": 9.898, "c": 11.705}, "sites": [["Cs", "4d", 0, 0.5, 0.25], ["Cs", "4e", 0, 0, 0.1964], ["Sb", "8i", 0.2105, 0.2105, 0.459], ["Cl", "8f", 0.2912, 0, 0], ["F", "8i", 0.2209, 0.2209, 0.8148], ["F", "16j", 0.0316, 0.2243, 0.3829]], "relaxed_in": "r²SCAN", "starting_structure": "a measured one from the Crystallography Open Database"}, "ground_state": {"method": "r²SCAN", "program": "our DFT code", "energy_above_hull_meV_per_atom": 0, "magnetic_order": "none"}, "run_times": {"this_property": ["Our DFT code, r²SCAN single point with Bader charges (24 atoms, 4×4×4 k-mesh): 49 s on 4 vCPUs (AMD EPYC)."]}}